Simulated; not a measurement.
{"formula": "MnCo5Ga2", "space_group": "I4/mmm", "property": "plasma frequency and Fermi velocity", "method": {"name": "r²SCAN", "program": "The DFT code and BoltzTraP2 26.3.1", "known_error": "In our tests on 28 metals, its plasma frequencies missed the measured ones by 13% in the median and were mostly too high, most of all in the magnets Fe and FeSn, at 1.7 and 2.6 times the measured."}, "notes": ["BoltzTraP2 interpolated the bands from 187 irreducible k-points. The sums over the Fermi surface are at 300 K, without spin–orbit coupling. The plasma frequency is Drude's, unscreened. All electrons are taken to have one mean free path λ, which isn't calculated. Correlations that make electrons heavier are left out.", "These are the figures of the magnetic order that is given, and can change much with that order.", "The remaining notes are on the crystal's structure and ground state.", "r²SCAN puts the magnetic metals Cr, Fe and Co too low in energy beside many of their compounds, so one that has been made can seem unstable, most of all where that element is among its competing phases.", "r²SCAN can give a metal moments that are too large, or that the real one lacks, and can choose the wrong order."], "values": {"plasma_frequency_eV": 4.91, "rms_fermi_velocity_1e5_m_per_s": 6.35, "resistivity_times_mean_free_path_1e-16_ohm_m2": 13.6, "lowest_plasma_frequency_eV": 4.69, "highest_plasma_frequency_eV": 5.02, "resistivity_times_mean_free_path_along_best_axis_1e-16_ohm_m2": 12.9, "resistivity_times_mean_free_path_along_worst_axis_1e-16_ohm_m2": 15.2, "spin_polarisation_of_current_percent": 75}, "structure": {"cell": {"a": 4.063, "c": 11.256}, "sites": [["Mn", "2a", 0, 0, 0], ["Co", "2b", 0, 0, 0.5], ["Co", "8g", 0, 0.5, 0.1212], ["Ga", "4e", 0, 0, 0.2492]], "relaxed_in": "r²SCAN", "starting_structure": "a calculated one from the Alexandria database"}, "ground_state": {"method": "r²SCAN", "program": "dft", "energy_above_hull_meV_per_atom": 28, "magnetic_order": "ferromagnetic"}, "notes_on_the_results": {"notes": ["The plasma frequency is 5.02 eV in the ab plane and 4.69 along c, with a root mean square of 4.91.", "The resistivity times λ is 12.9 × 10⁻¹⁶ Ω m² in the ab plane and 15.2 along c, with a harmonic mean of 13.6.", "The mean plasma frequency is 4.60 eV for the majority spin and 1.73 eV for the minority spin, which add in squares. In these sums the two spins have 0.19 and 0.08 states per eV and atom, with root-mean-square velocities of 7.02 and 4.19 × 10⁵ m/s. With one relaxation time, the current's spin polarisation is 75%, in favour of the majority spin."]}, "run_times": {"this_property": ["r²SCAN single point with band energies (8 atoms, 864 k-points, bands at 87 k-points, spin-polarised): 9 s on 16 vCPUs (Intel Xeon).", "r²SCAN single point with band energies, 2 runs (8 atoms, 864 k-points, spin-polarised): 45 s (bands at 320 k-points) and 49 s (bands at 187 k-points) on 4 vCPUs (Intel Xeon).", "BoltzTraP2, band interpolation and Boltzmann transport, 2 runs (8 atoms, 15 bands): 25 s (87 irreducible k-points) and 29 s (187 irreducible k-points) on 4 vCPUs (AMD EPYC).", "Together these used 12 vCPU-minutes."]}}